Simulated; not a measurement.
{"formula": "FeNi12Ge3", "space_group": "P4/mmm", "property": "relaxed structure and formation energy", "method": {"name": "r²SCAN", "program": "dft", "known_error": "On magnetic metals in our tests, it missed measured formation enthalpies by 0.08 eV per atom and volumes by 2% on average. Its competing phases and elements may have used any of our builds. Put on one zero, their energies agreed within 0.13 meV per atom in nine of ten, but about one magnetic run in fifty ended in another state."}, "notes": ["A learned potential took the relaxation's first steps, and DFT finished it. No distortion of lower symmetry was looked for, except any that an order of spins or orbitals brings, so the crystal may be unstable against one.", "The hull is built from a list of measured and predicted phases of these elements, in the same method. Most of those were relaxed by a learned potential and then loosely by DFT, which in a few left the potential's cell as it was.", "In our tests the cohesive energies of 22 transition metals missed by 0.4 eV per atom on average, and a compound carries its elements' errors in proportion.", "The states at the Fermi level are averaged over about 0.1 eV.", "A label such as Ni1 counts that element's sites, in the structure's order.", "The formation energy is relative to ferromagnetic bcc Fe, ferromagnetic fcc Ni and diamond Ge.", "Our list of phases has no other structure of this formula, so none was compared.", "r²SCAN puts the magnetic metals Cr, Fe and Co too low in energy beside many of their compounds, so one that has been made can seem unstable, most of all where that element is among its competing phases. In our tests, the formation energies of CoSb, Co₂P, Zr₂Co, HfCo₂, FeGe, FeSi and Cr₃Si lay about 0.1 to 0.2 eV per atom above measured ones, but those of Pt's alloys with Cr or Fe (CrPt₃, FePt, FePt₃ and Fe₃Pt) lay about as far below.", "r²SCAN can give a metal moments that are too large, or that the real one lacks, and can choose the wrong order."], "caution": "Some of these results are doubtful; see the notes after them.", "values": {"formation_energy_eV_per_atom": -0.206, "energy_above_hull_meV_per_atom": 9, "cohesive_energy_eV_per_atom": 4.72, "band_gap_eV": 0.0, "states_at_fermi_level_per_eV_per_atom": 0.5, "unenhanced_sommerfeld_coefficient_mJ_per_K2_per_mol_of_atoms": 1.19, "density_g_per_cm3": 9.23, "volume_Å3_per_atom": 11.0, "magnetic_order": "ferromagnetic", "kind_of_order_is_decided_in_this_method": false, "net_moment_μB_per_formula_unit": 6.5, "dimensions_of_bonding": 3, "is_polar": false, "nearest_neighbours_Å": {"Fe–Ni": 2.47, "Ni–Ni": 2.47, "Ni–Ge": 2.5}, "neighbours": {"Fe": "12 Ni (8 at 2.47 and 4 at 2.50 Å) [cuboctahedron]", "Ni1": "8 Ni at 2.47 Å and 4 Fe at 2.50 Å [cuboctahedron]", "Ni2, Ni3 and Ni5": "4 Ge at 2.50 Å and 8 Ni at 2.49 to 2.51 Å [cuboctahedron]", "Ni4": "2 Fe at 2.47 Å, 8 Ni (2 at 2.47, 4 at 2.50 and 2 at 2.51 Å) and 2 Ge at 2.51 Å [cuboctahedron]", "Ge1 and Ge2": "12 Ni at 2.50 to 2.51 Å [cuboctahedron]"}, "shortest_distances_of_other_pairs_Å": {"Fe–Ge": 3.52, "Fe–Fe": 3.53, "Ge–Ge": 3.53}, "lowest_mixture_of_other_formulas": [{"formula": "Ni3Ge", "space_group": "Pm-3m", "share_of_atoms": 0.75, "formation_energy_eV_per_atom": -0.244, "structure_is_from": "the Materials Project"}, {"formula": "FeNi3", "space_group": "Pm-3m", "share_of_atoms": 0.25, "formation_energy_eV_per_atom": -0.13, "structure_is_from": "the Materials Project"}], "energy_above_that_mixture_meV_per_atom": 9}, "structure": {"cell": {"a": 3.533, "c": 14.099}, "sites": [["Fe", "1a", 0, 0, 0], ["Ni", "1c", 0.5, 0.5, 0], ["Ni", "1d", 0.5, 0.5, 0.5], ["Ni", "2h", 0.5, 0.5, 0.2498], ["Ni", "4i", 0, 0.5, 0.1228], ["Ni", "4i", 0, 0.5, 0.3746], ["Ge", "1b", 0, 0, 0.5], ["Ge", "2g", 0, 0, 0.2494]], "relaxed_in": "r²SCAN", "before_relaxation": {"source": "a calculated one from the Alexandria database", "space_group": "P4/mmm", "cell": {"a": 3.572, "c": 14.258}, "sites": [["Fe", "1a", 0, 0, 0], ["Ni", "1c", 0.5, 0.5, 0], ["Ni", "1d", 0.5, 0.5, 0.5], ["Ni", "2h", 0.5, 0.5, 0.2495], ["Ni", "4i", 0, 0.5, 0.1223], ["Ni", "4i", 0, 0.5, 0.3744], ["Ge", "1b", 0, 0, 0.5], ["Ge", "2g", 0, 0, 0.2483]]}}, "notes_on_the_results": {"notes": ["The relaxed crystal is itself among the listed phases, one from Alexandria.", "The magnetic order is undecided, since the lowest states are too close to rank with confidence."]}, "run_times": {"relaxation_and_ground_state": ["The learned potential PET-OMat, first guess at the structure, which DFT may not use (16 atoms): 9 s on 4 vCPUs (Intel Xeon).", "r²SCAN single point, 8 runs: from 10 s (16 atoms, 50 k-points, spin-polarised) to 7.7 min (64 atoms, 64 k-points, spin-polarised, light settings) on 4 vCPUs, summing to 22 min.", "r²SCAN single point, 4 runs (spin-polarised): from 30 s (16 atoms, 1,352 k-points) to 53 s (32 atoms, 128 k-points, light settings) on 16 vCPUs, summing to 2.5 min.", "r²SCAN single point, 2 runs (spin-polarised): 5 s (16 atoms, 1,176 k-points) and 7 s (32 atoms, 676 k-points) on one H100 GPU.", "r²SCAN relaxation (16 atoms, 256 k-points, spin-polarised, 6 steps): 78 s on 4 vCPUs (Intel Xeon 6975P-C).", "r²SCAN single point with band energies (16 atoms, 1,352 k-points, bands at 141 k-points, spin-polarised): 60 s on 16 vCPUs (AMD EPYC).", "Together these used 2.5 vCPU-hours and 11 s of an H100."]}}